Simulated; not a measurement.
{"formula": "Sr5Al2Si2N8", "space_group": "Pbcn", "property": "electric field gradients and quadrupole couplings", "method": {"name": "r²SCAN", "program": "dft", "known_error": "In our tests on 74 crystals, 83 quadrupole couplings of various elements lay typically 10% from the measured ones, and within 25% four times in five, though small ones can be far off."}, "notes": ["The gradients are for atoms at rest. Vzz is the tensor's principal value of largest size. A coupling is the size of eQVzz/h, for the isotope's tabulated quadrupole moment Q (Stone, IAEA, INDC(NDS)-0833, 2021). A site's number counts its element's sites in the structure's order.", "The remaining notes are on the crystal's structure and ground state.", "The gap in r²SCAN is typically 20 to 30% too narrow, by our tests."], "caution": "Some of these results are doubtful; see the notes after them.", "structure": {"cell": {"a": 9.58, "b": 6.367, "c": 16.011}, "sites": [["Sr", "4c", 0, 0.1472, 0.25], ["Sr", "8d", 0.1448, 0.1295, 0.5773], ["Sr", "8d", 0.1948, 0.1702, 0.8985], ["Al", "8d", 0.1452, 0.4248, 0.7391], ["Si", "8d", 0.0058, 0.4081, 0.4304], ["N", "8d", 0.0127, 0.442, 0.8368], ["N", "8d", 0.0428, 0.1508, 0.4137], ["N", "8d", 0.134, 0.4839, 0.0038], ["N", "8d", 0.2339, 0.1606, 0.7364]], "relaxed_in": "r²SCAN", "starting_structure": "a guess, made by putting other elements into another crystal's structure, and relaxing or resizing it with learned potentials"}, "values": {"sites": {"Sr1": {"Vzz_1e21_V_per_m2": 8.11, "asymmetry": 1.0, "isotope": "87Sr", "quadrupole_coupling_size_MHz": 59.8, "highest_NQR_line_MHz": 9.11}, "Sr2": {"Vzz_1e21_V_per_m2": 4.93, "asymmetry": 0.87, "isotope": "87Sr", "quadrupole_coupling_size_MHz": 36.3, "highest_NQR_line_MHz": 5.67}, "Sr3": {"Vzz_1e21_V_per_m2": 5.12, "asymmetry": 0.8, "isotope": "87Sr", "quadrupole_coupling_size_MHz": 37.8, "highest_NQR_line_MHz": 5.96}, "Al": {"Vzz_1e21_V_per_m2": 2.5, "asymmetry": 0.56, "Vzz_axis": "at 84° to its shortest bond (to N)", "isotope": "27Al", "quadrupole_coupling_size_MHz": 8.88, "highest_NQR_line_MHz": 2.52}, "Si": {"Vzz_1e21_V_per_m2": -3.83, "asymmetry": 0.87}, "N1": {"Vzz_1e21_V_per_m2": -2.1, "asymmetry": 0.36, "isotope": "14N", "quadrupole_coupling_size_MHz": 1.04, "highest_NQR_line_MHz": 0.872}, "N2": {"Vzz_1e21_V_per_m2": 1.17, "asymmetry": 0.69, "isotope": "14N", "quadrupole_coupling_size_MHz": 0.58, "highest_NQR_line_MHz": 0.535}, "N3": {"Vzz_1e21_V_per_m2": 2.31, "asymmetry": 0.19, "isotope": "14N", "quadrupole_coupling_size_MHz": 1.14, "highest_NQR_line_MHz": 0.912}, "N4": {"Vzz_1e21_V_per_m2": 1.37, "asymmetry": 0.59, "isotope": "14N", "quadrupole_coupling_size_MHz": 0.676, "highest_NQR_line_MHz": 0.607}}}, "ground_state": {"method": "r²SCAN", "program": "dft", "energy_above_hull_meV_per_atom": 0, "magnetic_order": "none"}, "notes_on_the_results": {"notes": ["By Löwdin's projections, Al's p orbital along the axis of Vzz holds 0.48 electrons, and the two across it 0.50 each on average. These counts move charge from anions to cations, so they compare only between sites with like neighbours, and to about 0.03 electron. In our tests an imbalance of under 0.2 electron followed the gradient poorly.", "Where the asymmetry is near 1, Vzz's sign and axis say little."]}, "run_times": {"this_property": ["r²SCAN single point with electric field gradients (68 atoms, 40 k-points): 26 s on 16 vCPUs (AMD EPYC).", "r²SCAN single point (68 atoms, 40 k-points): 41 s on 16 vCPUs (AMD EPYC).", "Together these used 18 vCPU-minutes."]}}